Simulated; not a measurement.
{"step": "Rh(cod)* + O* → Rh(cyclo[CCH2CH2CHCHCH2CH2CH])* + OH*", "abbreviations": {"cod": "1,5-cyclooctadiene, C8H12"}, "face": "Rh(211)", "about": "Part of a network of reactions for the thermal atomic layer deposition of Rh on itself. The slab was cut from the crystal at rev-vdW-DF2's lattice (a = 3.811 Å), and is 8.4 Å thick, with its lowest 50% of atoms held. It has (111) terraces three atoms wide, between (100) steps. In rev-vdW-DF2's tests of this slab with Cl, CO and an adatom, a finer k-mesh than the energies' moved an energy of adsorption by up to 0.02 eV (1.3%), a wider cell (where the site was the same) by 0.006 eV (0.4%), and more held layers by 0.03 eV (1.7%), where the percentages are of those energies' mean size. The clean slab has no moment in rev-vdW-DF2, but r²SCAN+rVV10 has a magnetic state that is 2 meV an atom lower, which isn't used.", "method": "Plane-wave PAW DFT in our DFT code. rev-vdW-DF2 made the structures and vibrations, from starts that learned potentials proposed, and r²SCAN+rVV10, optB88-vdW and RPBE are single points on those structures. optB88-vdW is close kin to rev-vdW-DF2, so their agreement shows little, and RPBE has no dispersion, so it binds large fragments too weakly. A star marks what is adsorbed. Each fragment is alone in its cell on a clean face, where a film that grows is crowded and rough. Energies are electronic, with no zero-point energy unless they say so. The slab is Rh120, with its lowest 60 atoms held, in a cell of 1.78 nm² by 27.5 Å, with a dipole correction. Its k-mesh is 2×2 shifted for structures and 2×2 shifted for energies, which are extrapolated from a Gaussian smearing of 0.2 eV. Each energy had a search for lower electronic states. rev-vdW-DF2's also tested for a magnet, and the other methods have spin only where it found one. Wavenumbers are with the slab held still, so by the reduced mass the stretch of a bond to one of its atoms is too low, by up to about half where that atom is much the lighter. Reactants and products are each at their lowest found, and apart, from runs that aren't among those timed here. Atoms count as bonded within 1.22 times the sum of their covalent radii plus 0.1 Å, and hollows of different stacking aren't told apart.", "search": "The learned potential PET-MAD began 18 scans and 40 guesses with the bonds half made, and refined the lowest, which it also tried at 24 other places. Another learned potential climbed from 32 copies of the lowest tops. DFT tried 3 of the lowest paths, and a lower one may exist. Moves between sites and conformers are taken to be faster than the step. One calculator jumped between all these structures, which is the likely cause of any warning on its trajectory's energy.", "known_errors": ["Against 15 barriers of small molecules on Ru, Rh, Ir and NiAl, derived from measurements (three are those of functionals that match molecular beams, one of them RPBE), the mean absolute error was 0.41 eV (46% of the mean size) in rev-vdW-DF2, 0.50 (55%) in r²SCAN+rVV10, 0.35 (39%) in optB88-vdW and 0.16 (18%) in RPBE. On average rev-vdW-DF2 put the 7 from the gas 0.56 eV (77%) too low, the 5 splittings on the surface 0.29 eV (31%) too low and the 3 recombinations 0.28 eV (22%) too high. In rev-vdW-DF2, 29 differences between them of over 0.2 eV (0.87 on average) were 58% off, and 86% had the right sign. So rev-vdW-DF2 missed our pass mark (0.2 eV and 25%, with differences under 50% off and 85% right in sign). RPBE met it. Trends between faces are barely tested. No measured case had a halogen, a precursor or a large ligand, or was on Mo or a silicide.", "In all 26 whole reactions that were checked against tabulated enthalpies (of metal halides, carbonyls and RuO₄), all four methods put the way from the gaseous precursor to the film too far uphill, by a mean 1.6 to 1.9 eV a molecule (47% to 57% of the mean size). Their spread doesn't show this error, and how it's shared among the steps is unknown.", "A random 162 steps were searched again on PET-MAD alone, about three times as hard and from another seed. In rev-vdW-DF2 its top was over 0.1 eV lower (about 14% of a typical barrier) in 24, and that much higher in 11. Only 10 of the lower ones were converged saddles that lead to the products, and those were at most 0.5 eV lower.", "As a test of the program alone, VASP made r²SCAN+rVV10 single points on the same structures for 1099 steps of smaller fragments without spin. Its barriers differed from our DFT code's by a mean 0.004 eV (0.6% of their mean size), and by at most 0.03."], "outcome": "The top is a saddle that was converged on DFT's forces, with a negative curvature along its mode. DFT relaxations from its two sides gave the structures before and after it. Those could stop at 0.05 eV/Å, so either may be a shelf and no true minimum.", "top_above_the_reactants_eV": {"rev-vdW-DF2": 1.23, "r²SCAN+rVV10": 1.27, "optB88-vdW": 1.3, "RPBE": 1.38, "range": "0.15 eV, 12% of their mean size (0.07 eV without RPBE)"}, "reaction_energy_eV": {"rev-vdW-DF2": -0.34, "r²SCAN+rVV10": -0.42, "optB88-vdW": -0.29, "RPBE": -0.29, "range": "0.13 eV, 39% of their mean size (0.13 eV without RPBE)", "signs": "agree"}, "rates": {"about": "By transition-state theory, at kT/h over the highest in free energy of the top and the two sides, with no tunnelling, diffusion or count of equivalent paths. Where two fragments meet, a constant is per site, and is to be multiplied by both coverages. The adsorbate's atoms vibrate harmonically on a rigid slab, with imaginary modes and those under 50 cm⁻¹ raised to that, which understates the entropy of what is loosely bound.", "°C": [200, 300, 400], "forward": {"rev-vdW-DF2_zero_point_change_to_the_top_eV": -0.15, "rev-vdW-DF2_prefactor_over_the_top_at_300_°C_per_s": "2.4e+12", "log10_rate_constant_per_s": {"rev-vdW-DF2": [0.8, 2.8, 4.3], "r²SCAN+rVV10": [0.4, 2.5, 4.0], "optB88-vdW": [0.0, 2.2, 3.8], "RPBE": [-0.8, 1.6, 3.2], "range": [1.6, 1.2, 1.1], "range_without_RPBE": [0.8, 0.6, 0.5]}}, "backward": {"rev-vdW-DF2_zero_point_change_to_the_top_eV": -0.15, "rev-vdW-DF2_prefactor_over_the_top_at_300_°C_per_s": "4.7e+12", "log10_rate_constant_per_s": {"rev-vdW-DF2": [-2.5, 0.2, 2.0], "r²SCAN+rVV10": [-3.8, -0.9, 1.1], "optB88-vdW": [-2.7, 0.0, 1.9], "RPBE": [-3.5, -0.7, 1.3], "range": [1.3, 1.1, 0.9], "range_without_RPBE": [1.3, 1.1, 0.9]}}}, "in_rev-vdW-DF2": {"apart": {"Rh(cod)*": "Rh to 5 Rh", "O*": "O to 2 Rh", "Rh(cyclo[CCH2CH2CHCHCH2CH2CH])*": "Rh to 5 Rh; C to 1 Rh", "OH*": "O to 2 Rh"}, "along_the_path": {"before": {"eV_against_the_top_on_the_structures_mesh": -1.26, "parting_C12–H13_Å": 1.1, "forming_H13–O22_Å": 4.7, "bonded": "Rh to 5 Rh; O to 2 Rh"}, "top": {"eV_against_the_top_on_the_structures_mesh": 0.0, "parting_C12–H13_Å": 1.3, "forming_H13–O22_Å": 1.33, "bonded": "Rh to 5 Rh; C to 1 Rh; O to 2 Rh"}, "after": {"eV_against_the_top_on_the_structures_mesh": -0.99, "parting_C12–H13_Å": 2.93, "forming_H13–O22_Å": 0.98, "bonded": "Rh to 5 Rh; C to 1 Rh; O to 2 Rh"}}, "at_the_top": {"bonds_to_the_slab_Å": {"Rh1–Rh(s)": [2.63, 2.65, 2.69, 2.69, 2.78], "C12–Rh(s)": [2.29], "O22–Rh(s)": [1.96, 1.99]}, "own_bonds_Å": {"Rh1–C2": 2.18, "Rh1–C4": 2.17, "C2–C4": 1.42, "C4–C6": 1.51, "C6–C9": 1.54, "Rh1–C12": 2.15, "C9–C12": 1.53, "C12–H13": 1.3, "Rh1–C14": 2.17, "C12–C14": 1.43, "C14–C16": 1.52, "C2–C19": 1.51, "C16–C19": 1.54}, "bader_charge_e": -0.48, "bader_charges_e": {"Rh1": 0.23, "C2": -0.08, "C4": -0.09, "C6": 0.05, "C9": 0.04, "C12": -0.31, "C14": -0.08, "C16": 0.05, "C19": 0.06, "O22": -0.82}, "work_function_eV": {"clean": 5.14, "with_it": 4.61}, "d_band_centre_of_the_bonded_atoms_when_clean_eV": -1.72, "largest_move_of_a_slab_atom_Å": 0.2, "wavenumbers_cm-1": "1283i 45 59 94 111 118 134 160 186 238 252 279 311 333 337 351 432 472 498 520 543 655 682 751 764 799 814 824 852 873 935 961 970 994 1015 1048 1075 1143 1160 1177 1197 1213 1222 1252 1278 1285 1304 1321 1349 1372 1405 1414 1431 1446 1459 2852 2896 2910 2916 2936 2945 2956 2961 2984 2995 3002", "structure_Å": "Rh1 0.00 0.00 0.93; C2 -1.08 -0.31 2.80; H3 -2.14 -0.53 2.60; C4 -0.17 -1.38 2.61; H5 -0.60 -2.32 2.24; C6 1.16 -1.52 3.33; H7 1.38 -2.59 3.45; H8 1.06 -1.11 4.34; C9 2.33 -0.86 2.58; H10 3.13 -0.58 3.29; H11 2.78 -1.60 1.89; C12 1.96 0.36 1.73; H13 3.16 0.80 1.49; C14 1.09 1.40 2.20; H15 1.12 2.35 1.65; C16 0.55 1.48 3.61; H17 0.52 2.53 3.93; H18 1.24 0.97 4.30; C19 -0.87 0.88 3.71; H20 -1.60 1.65 3.42; H21 -1.10 0.60 4.75; O22 4.48 0.98 1.48; Rh(s) -0.07 1.41 -1.35; Rh(s) 0.47 -1.29 -1.38; Rh(s) 2.31 0.48 -0.53; Rh(s) -2.29 0.97 0.02; Rh(s) -1.75 -1.71 -0.01; Rh(s) 4.28 2.31 0.05; Rh(s) 4.82 -0.37 0.07"}}, "notes": ["Whatever has over nine atoms other than H is in a wider cell than the rest. Each energy is taken against its own cell's clean slab."], "run_times": ["a search for a fragment's poses with the learned potential PET-MAD (141 atoms): 1,774 s on 16 vCPUs (Intel Xeon).", "a search for a step's saddles with the learned potential PET-MAD (142 atoms): 4,605 s on 16 vCPUs (AMD EPYC).", "rev-vdW-DF2 search for a saddle and its ends in our DFT code, with the learned potential PET-MAD choosing the steps (142 atoms): 4,049 s on 16 vCPUs (Intel Xeon).", "rev-vdW-DF2 relaxation of a slab in our DFT code (120 atoms): 124 s on 16 vCPUs (AMD EPYC).", "rev-vdW-DF2 single point on a slab in our DFT code, with a search for lower electronic states, 3 runs (120 to 142 atoms): 92 to 717 s each on 16 vCPUs (AMD EPYC).", "r²SCAN+rVV10 single point on a slab in our DFT code, with a search for lower electronic states, 2 runs (120 to 142 atoms): 231 to 336 s each on 16 vCPUs (AMD EPYC).", "optB88-vdW single point on a slab in our DFT code, with a search for lower electronic states, 2 runs (120 to 142 atoms): 150 to 164 s each on 16 vCPUs (AMD EPYC).", "RPBE single point on a slab in our DFT code, with a search for lower electronic states, 2 runs (120 to 142 atoms): 76 to 106 s each on 16 vCPUs (AMD EPYC, Intel Xeon).", "searches for saddles and their ends with a learned potential, and not DFT (142 atoms): 23 s on one shared H100.", "rev-vdW-DF2 force constants of an adsorbate by finite differences in our DFT code, 4 runs (142 atoms): 1,613 to 2,656 s each on 16 vCPUs (AMD EPYC, Intel Xeon)."]}